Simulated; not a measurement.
{"property": "hyperfine couplings of a paramagnetic defect, as ESR and ENDOR would see them", "host": "monoclinic HfO₂", "formula": "HfO2", "defect": "Ba on a site of Hf next to Ta on a site of Hf", "symbol": "Ba_Hf–Ta_Hf", "charge": 0, "spin_S": "1/2", "method": "Every coupling is calculated by DFT, and not measured, in the plane-wave PAW program VASP 6.6.1 (a patched build), with the tensors as in Szász, Hornos, Marsman and Gali (Phys. Rev. B 88, 075202). Each is under its method's name: the screened hybrid HSE06; DD-PBE0, an unscreened hybrid with a share of 1/ε∞ = 0.22 of exact exchange (with ε∞ from r²SCAN in our DFT code); the meta-GGA r²SCAN; or the GGA PBEsol. With less exact exchange a trapped carrier tends to spread further. The cell has 144 sites, on r²SCAN's lattice from our DFT code, with the Γ point alone, a cutoff of 400 eV and the PAW files Ba_sv, Hf_sv, O and Ta_sv_GW. The starting structure and the spin came from an earlier search over sites, shapes and spins, in r²SCAN and HSE06 in our DFT code. HSE06 relaxed it at that spin, aiming at forces under 0.05 eV/Å. Each method was then made self-consistent at that one structure and spin, from HSE06's orbitals. The contact term includes VASP's perturbative term for the core's polarisation at O, which VASP finds with a GGA's potential in every method. It leaves out the frozen core's polarisation at Ba, Hf and Ta. No quadrupole coupling is given for Ta and Hf, as the field gradient there depends too much on the PAW file or on spin–orbit coupling. The calculation is scalar-relativistic, with no spin–orbit coupling, and so has no g shift and no orbital term. It has no vibrations either. Nuclear spins, moments and abundances are from EasySpin's table, after Stone (IAEA INDC(NDS)-0658 and 0650).", "lab_check": "For nuclei other than transition-metal guests' own, the method passed its check against 73 measured couplings of 45 centres: HSE06's median error in a coupling's size was 7%, with 65 within 30%. DD-PBE0's was 7%, r²SCAN's 10% and PBEsol's 19%. HSE06's median error in 16 measured quadrupole couplings' sizes was 8%, and 58 of 71 centres had the point group of their source's model. Signs weren't checked, and many of the measured values were read from abstracts or from others' tables. Another 8 measured centres have no finished calculation.", "known_error": "In tests in HSE06 on a few centres, the largest coupling of the atom with the most spin changed by up to 7% in a cell twice as large (5 centres, in SiC, AlN, Si₃N₄ and HfO₂), by up to 3% with a higher cutoff and finer grids (9 centres), and by under 1% when relaxed further (10). In the first two of those tests, weaker couplings changed by up to 11% and 6%. All of those were at the Γ point. For five more centres in smaller cells of InGaZnO₄, In₂O₃ and ZnO, three of them at a mean-value point, the higher cutoff and finer grids changed none by over 4%. In narrower gaps the spin reaches further, and the errors are larger: for Se⁺ in Si, in PBEsol, 512 sites on a mesh changed the nearest Si's coupling by about 20%, and a weaker one by over a factor of two. Each PAW file was tested on a few small radicals or free ions, against all-electron X2C in PySCF in the same functional, with the coupling's operator by our own code. Each isotope below has VASP's error in a for the worst test with s-like spin, and for the worst with pure p or d spin, whose a comes from polarisation alone, where there was such a test. Those errors are percentages of the all-electron HSE06 value, and a positive one lies on the side away from zero. With p or d spin, much of r²SCAN's and PBEsol's difference from HSE06 in a is this error in the core's treatment, so b and the atoms' spins compare the functionals more fairly. The field gradients weren't tested in that way. Quadrupole couplings of B, Zn, Ga, Ge and In may be somewhat off. Searching 61 defects again, with three times the random moves, found a lower state at 7 of their 183 stable charges (4%).", "definitions": "Couplings are for H = S·A·I, with the state's whole spin S, and include the sign of the isotope's magnetic moment. The isotropic part a is the contact term. The axial part b is half of the dipolar principal value of largest size, so an axial tensor has a + 2b along its axis and a − b across it. At g = 2, 28.0 MHz splits a line by 1 mT. Vzz is the electric field gradient's principal value of largest size, and η is |Vxx − Vyy|/|Vzz|. In the methods other than HSE06, b and Vzz are from the principal values whose axes lie nearest to HSE06's. An atom's spin is the net spin, in electrons, of all the space that is nearer to it than to any other atom, so a vacancy's is shared among its neighbours. The parts by angular momentum are those within its PAW sphere, which misses much of a diffuse orbital and can take in some of a neighbour's. Places are in Å from the defect's middle. They and the axes are in the Cartesian frame of the primitive cell below. A small v is a vacancy.", "notes": ["In the search this charge was never the lowest, at any Fermi level in the gap, so it would be seen only out of equilibrium, as after light or irradiation.", "No a is given in r²SCAN for Ta. In the other methods it may be well off too, through the PAW file. "], "structure_in_HSE06": {"in_words": "One Ba lies 0.38 Å from a 7-fold site of Hf, with 8 O at 2.41 to 3.28 Å. One Ta lies on a 7-fold site of Hf, with 7 O at 1.85 to 2.24 Å. Those two atoms are 3.97 Å apart.", "atoms_as_element_x_y_z_spin": ["Ba -1.33 -1.46 0.17 0.02", "Ta 1.33 1.46 -0.17 0.00", "O -0.29 0.62 -0.45 0.00", "O 0.23 2.93 0.50 0.00", "O 2.86 2.49 -1.10 0.00", "O 1.96 0.05 1.21 0.00", "O 0.66 2.04 -2.08 0.00", "O 2.44 2.46 1.46 0.00", "O 2.35 -0.15 -1.35 0.00", "O -2.47 -2.92 -1.37 0.00", "O 0.88 -2.37 0.73 0.43", "O -0.75 -0.55 2.46 0.00", "O -2.86 -2.96 1.55 0.00", "O -2.76 -0.08 -1.50 0.00", "O -3.25 -0.03 1.37 0.00", "O 2.67 -2.62 1.66 0.53"]}, "spin_on_all_atoms_by_element": {"HSE06": {"Ba": 0.02, "Hf": -0.03, "O": 1.01, "Ta": 0.0}, "DD-PBE0": {"Ba": 0.02, "Hf": -0.03, "O": 1.0, "Ta": 0.0}, "r²SCAN": {"Ba": 0.02, "Hf": -0.03, "O": 1.0, "Ta": 0.0}, "PBEsol": {"Ba": 0.03, "Hf": -0.01, "O": 0.99, "Ta": 0.0}}, "isotopes": {"¹³⁷Ba": {"I": "3/2", "γ/2π_MHz/T": 4.763, "Q_barn": 0.245, "natural_abundance_percent": 11.232, "tests_on_radicals": {"with s-like spin": {"all_electron_a_in_HSE06_MHz": 1901, "VASP's_error_percent": {"HSE06": 4, "r²SCAN": -5, "PBEsol": 5}}, "VASP's_error_in_b_in_HSE06_percent": 4}}, "¹⁸¹Ta": {"I": "7/2", "γ/2π_MHz/T": 5.163, "Q_barn": 3.17, "natural_abundance_percent": 99.988, "tests_on_radicals": {"with pure d spin": {"all_electron_a_in_HSE06_MHz": -978, "VASP's_error_percent": {"HSE06": 28, "r²SCAN": 41, "PBEsol": 19}}}}, "¹⁷O": {"I": "5/2", "γ/2π_MHz/T": -5.774, "Q_barn": -0.0256, "natural_abundance_percent": 0.038, "tests_on_radicals": {"with s-like spin": {"all_electron_a_in_HSE06_MHz": -275, "VASP's_error_percent": {"HSE06": 3, "r²SCAN": 15, "PBEsol": 6}}, "with pure p spin": {"all_electron_a_in_HSE06_MHz": -58.8, "VASP's_error_percent": {"HSE06": 5, "r²SCAN": 69, "PBEsol": 19}}, "VASP's_error_in_b_in_HSE06_percent": 2}}, "¹⁷⁷Hf": {"I": "7/2", "γ/2π_MHz/T": 1.728, "Q_barn": 3.37, "natural_abundance_percent": 18.6, "tests_on_radicals": {"with pure d spin": "none", "with s-like spin": {"all_electron_a_in_HSE06_MHz": 511, "VASP's_error_percent": {"HSE06": 10, "r²SCAN": 10, "PBEsol": 12}}, "VASP's_error_in_b_in_HSE06_percent": -7}}}, "about_the_shells": "No symmetry was imposed on the runs. The approximate point group has those of the crystal's operations that keep the nearby atoms within 0.07 Å (0.2 Å in a flexible network, if its bonds match), and the main spins and their couplings within 15%, in HSE06 or on a mesh if one was run. Spins and tensors are averaged over it, since the supercell and its k-point often have less symmetry than the defect. Where they split like nuclei by more than that, the group found is too low. A shell is the nuclei of one element that lie about as far from the defect's middle and whose principal values match within about 5% of the largest, by symmetry or by chance. Its values are their mean, and its place, neighbours and axis are those of one of them. Only the defect's own atoms, those with the most spin and the most strongly coupled are given, and none that lies nearly as close to the defect's image in the next cell. The values are for one frozen structure, whose spin can be gathered on fewer atoms than ESR finds. A real centre that hops or tunnels between like distortions shows their average, and one on another of the host's sites may differ.", "approximate_point_group": "C1", "shells": [{"nucleus": "¹³⁷Ba", "count": 1, "role": "the defect's own", "place_Å": "-1.33 -1.46 0.17", "from_the_nearest_atom_with_the_most_spin_Å": 4.42, "neighbours": "8 O at 2.41 to 3.28 Å", "spin_on_each_atom": {"HSE06": 0.022, "DD-PBE0": 0.023, "r²SCAN": 0.024, "PBEsol": 0.027}, "spin_in_its_sphere_in_HSE06": {"s": 0.002, "p": 0.015, "d": 0.008}, "isotropic_a_MHz": {"HSE06": 85.9, "DD-PBE0": 86.0, "r²SCAN": 93.1, "PBEsol": 77.9}, "axial_b_MHz": {"HSE06": 27.8, "DD-PBE0": 28.2, "r²SCAN": 30.2, "PBEsol": 33.5}, "principal_values_in_HSE06_MHz": [141, 58.3, 57.8], "axis_of_b_in_HSE06": "0.88 -0.42 0.23", "quadrupole_coupling_eQVzz/h_MHz": {"HSE06": -117, "DD-PBE0": -117, "r²SCAN": -119, "PBEsol": -115}, "η_in_HSE06": 0.67}, {"nucleus": "¹⁸¹Ta", "count": 1, "role": "the defect's own", "place_Å": "1.33 1.46 -0.17", "from_the_nearest_atom_with_the_most_spin_Å": 4.68, "neighbours": "7 O at 1.85 to 2.24 Å", "spin_on_each_atom": {"HSE06": 0.0, "DD-PBE0": 0.0, "r²SCAN": 0.0, "PBEsol": 0.0}, "isotropic_a_MHz": {"HSE06": -0.67, "DD-PBE0": -0.66, "PBEsol": -0.85}, "axial_b_MHz": {"HSE06": 0.1, "DD-PBE0": 0.1, "r²SCAN": 0.09, "PBEsol": 0.09}, "principal_values_in_HSE06_MHz": [-0.81, -0.72, -0.47], "axis_of_b_in_HSE06": "0.01 0.98 -0.21"}, {"nucleus": "¹⁷O", "count": 1, "role": "the one with the most spin in HSE06", "place_Å": "2.67 -2.62 1.66", "neighbours": "1 O at 2.04 Å and 4 Hf at 2.13 to 2.77 Å", "spin_on_each_atom": {"HSE06": 0.528, "DD-PBE0": 0.523, "r²SCAN": 0.507, "PBEsol": 0.473}, "spin_in_its_sphere_in_HSE06": {"s": 0.014, "p": 0.457}, "isotropic_a_MHz": {"HSE06": -83.7, "DD-PBE0": -80.1, "r²SCAN": -109, "PBEsol": -61.3}, "core's_part_of_a_in_HSE06_MHz": 75.0, "axial_b_MHz": {"HSE06": -87.0, "DD-PBE0": -86.3, "r²SCAN": -83.8, "PBEsol": -75.8}, "principal_values_in_HSE06_MHz": [-258, 4.14, 2.52], "axis_of_b_in_HSE06": "0.86 0.09 0.51", "quadrupole_coupling_eQVzz/h_MHz": {"HSE06": -7.44, "DD-PBE0": -7.36, "r²SCAN": -6.93, "PBEsol": -6.14}, "η_in_HSE06": 0.11}, {"nucleus": "¹⁷O", "count": 1, "place_Å": "0.88 -2.37 0.73", "from_the_nearest_atom_with_the_most_spin_Å": 2.04, "neighbours": "2 Hf at 2.00 to 2.06 Å, 1 O at 2.04 Å and 1 Ba at 2.45 Å", "spin_on_each_atom": {"HSE06": 0.429, "DD-PBE0": 0.428, "r²SCAN": 0.419, "PBEsol": 0.399}, "spin_in_its_sphere_in_HSE06": {"s": 0.011, "p": 0.378}, "isotropic_a_MHz": {"HSE06": -66.1, "DD-PBE0": -62.9, "r²SCAN": -84.5, "PBEsol": -46.2}, "core's_part_of_a_in_HSE06_MHz": 62.5, "axial_b_MHz": {"HSE06": -72.8, "DD-PBE0": -72.4, "r²SCAN": -71.0, "PBEsol": -65.0}, "principal_values_in_HSE06_MHz": [-212, 7.48, 5.82], "axis_of_b_in_HSE06": "0.90 -0.19 0.39", "quadrupole_coupling_eQVzz/h_MHz": {"HSE06": -6.31, "DD-PBE0": -6.27, "r²SCAN": -5.93, "PBEsol": -5.51}, "η_in_HSE06": 0.36}, {"nucleus": "¹⁷⁷Hf", "count": 1, "place_Å": "0.90 -1.63 2.65", "from_the_nearest_atom_with_the_most_spin_Å": 2.27, "neighbours": "7 O at 1.97 to 2.45 Å", "spin_on_each_atom": {"HSE06": -0.013, "DD-PBE0": -0.013, "r²SCAN": -0.012, "PBEsol": -0.009}, "spin_in_its_sphere_in_HSE06": {"s": -0.001, "p": -0.001, "d": -0.012}, "isotropic_a_MHz": {"HSE06": -21.5, "DD-PBE0": -20.7, "r²SCAN": -19.8, "PBEsol": -16.2}, "axial_b_MHz": {"HSE06": -0.59, "DD-PBE0": -0.57, "r²SCAN": -0.54, "PBEsol": -0.38}, "principal_values_in_HSE06_MHz": [-22.7, -21.4, -20.4]}, {"nucleus": "¹⁷⁷Hf", "count": 1, "place_Å": "1.34 -4.00 -0.33", "from_the_nearest_atom_with_the_most_spin_Å": 2.77, "neighbours": "7 O at 2.00 to 2.77 Å", "spin_on_each_atom": {"HSE06": -0.01, "DD-PBE0": -0.01, "r²SCAN": -0.009, "PBEsol": -0.005}, "spin_in_its_sphere_in_HSE06": {"p": -0.001, "d": -0.009}, "isotropic_a_MHz": {"HSE06": -15.1, "DD-PBE0": -14.6, "r²SCAN": -14.3, "PBEsol": -11.8}, "axial_b_MHz": {"HSE06": 0.33, "DD-PBE0": 0.31, "r²SCAN": 0.29, "PBEsol": 0.03}, "principal_values_in_HSE06_MHz": [-15.5, -15.3, -14.4], "axis_of_b_in_HSE06": "0.42 0.74 -0.53"}, {"nucleus": "¹⁷O", "count": 1, "place_Å": "4.81 -3.15 3.17", "from_the_nearest_atom_with_the_most_spin_Å": 2.67, "neighbours": "3 Hf at 2.05 to 2.12 Å", "spin_on_each_atom": {"HSE06": 0.022, "DD-PBE0": 0.022, "r²SCAN": 0.027, "PBEsol": 0.033}, "spin_in_its_sphere_in_HSE06": {"s": 0.001, "p": 0.019}, "isotropic_a_MHz": {"HSE06": -5.95, "DD-PBE0": -5.81, "r²SCAN": -7.54, "PBEsol": -4.73}, "core's_part_of_a_in_HSE06_MHz": 3.1, "axial_b_MHz": {"HSE06": -3.95, "DD-PBE0": -4.04, "r²SCAN": -4.78, "PBEsol": -5.37}, "principal_values_in_HSE06_MHz": [-13.9, -2.06, -1.93], "axis_of_b_in_HSE06": "0.74 -0.42 0.53", "quadrupole_coupling_eQVzz/h_MHz": {"HSE06": -0.7, "DD-PBE0": -0.67, "r²SCAN": -0.53, "PBEsol": -0.46}, "η_in_HSE06": 0.72}, {"nucleus": "¹⁷⁷Hf", "count": 1, "place_Å": "3.49 -1.19 0.26", "from_the_nearest_atom_with_the_most_spin_Å": 2.16, "neighbours": "7 O at 2.03 to 2.23 Å", "spin_on_each_atom": {"HSE06": -0.007, "DD-PBE0": -0.007, "r²SCAN": -0.007, "PBEsol": -0.005}, "spin_in_its_sphere_in_HSE06": {"p": -0.001, "d": -0.006}, "isotropic_a_MHz": {"HSE06": -9.77, "DD-PBE0": -9.49, "r²SCAN": -9.87, "PBEsol": -8.64}, "axial_b_MHz": {"HSE06": -0.53, "DD-PBE0": -0.52, "r²SCAN": -0.55, "PBEsol": -0.42}, "principal_values_in_HSE06_MHz": [-10.8, -9.41, -9.06], "axis_of_b_in_HSE06": "0.47 0.70 -0.53"}], "agreement_between_methods": {"about": "Each is against HSE06. The overlap is 1 − Σ|s − s′|/Σ(|s| + |s′|) over all atoms, and is 1 where their spins are the same. The counts and the mean are over the shells above that have a principal value of 5 MHz or more in HSE06, and the mean is of the changes' sizes, in the principal value whose axis lies nearest to that of HSE06's largest. DD-PBE0 has nearly HSE06's share of exact exchange in this host, so their agreement is little test.", "DD-PBE0": {"overlap_of_the_atoms'_spins": 0.99, "shells_with_the_same_sign_of_a": "7 of 7", "same_strongest_shell": true, "mean_change_in_the_largest_principal_value_percent": 2}, "r²SCAN": {"overlap_of_the_atoms'_spins": 0.97, "shells_with_the_same_sign_of_a": "7 of 7", "same_strongest_shell": true, "mean_change_in_the_largest_principal_value_percent": 8}, "PBEsol": {"overlap_of_the_atoms'_spins": 0.92, "shells_with_the_same_sign_of_a": "7 of 7", "same_strongest_shell": true, "mean_change_in_the_largest_principal_value_percent": 15}}, "host_crystal": {"space_group": "P2_1/c", "primitive_cell_Å": ["5.1136 0.0000 -0.0068", "0.0000 5.1816 0.0000", "-0.8647 0.0000 5.2237"], "supercell_matrix": [[-1, 2, -1], [1, 2, 1], [2, -1, -1]], "nearest_image_Å": 12.4}, "run_times": ["a rough start in PBEsol or PBEsol+U, an HSE06 relaxation, and the couplings in HSE06 and then in the three other methods, in VASP (144 atoms): 15,182 s on 16 vCPUs (AMD EPYC)."]}